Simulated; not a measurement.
{"series": "Ions by the loss of OSiH3 from Si(OSiH3)X3, in the gas", "what_changes": "the ligand X", "about": "These values are gathered from the members' own records, and the series may have further members that aren't given here. A pair of members is compared in the methods that have both. The methods disagree on it if two put it in opposite orders, each by more than any stated margin, and it's otherwise too close to tell if one is within that margin. Signs are counted likewise. A percentage is null where the mean size is within the margin. Agreement between methods doesn't show that they're right.", "quantities": [{"quantity": "the threshold at 0 K of dissociative attachment, with the electron on what is lost, in eV", "methods_and_checks": ["A threshold is the least energy that an electron has to bring for the parts at rest, with no barrier or resonance calculated, and a negative one means that the step gives out energy. Single points in PySCF, in a triple-zeta basis with diffuse functions (quadruple zeta for CCSD(T)), on ωB97X-D3(BJ) structures, with a shared spin–orbit shift and, unless the value is vertical, zero-point energy. A member may never have been made. Each ion has the lowest form that any start reached. Other isomers weren't searched for, and may lie lower. Thresholds of attachment aren't checked against measurements."], "members": [{"member": "e⁻ + (SiH3)2O → SiH3 + SiH3O⁻ (X = H)", "ωB97M-V": 2.31, "PBE0-D3(BJ)": 2.15, "r²SCAN-D4": 2.06, "B2GP-PLYP-D3(BJ)": 2.32, "CCSD(T)": 2.27}, {"member": "e⁻ + SiF3(OSiH3) → SiF3 + SiH3O⁻ (X = F)", "ωB97M-V": 3.02, "PBE0-D3(BJ)": 2.85, "r²SCAN-D4": 2.77, "B2GP-PLYP-D3(BJ)": 3.01, "CCSD(T)": 3.03}, {"member": "e⁻ + SiCl3(OSiH3) → SiCl3 + SiH3O⁻ (X = Cl)", "ωB97M-V": 2.63, "PBE0-D3(BJ)": 2.44, "r²SCAN-D4": 2.35, "B2GP-PLYP-D3(BJ)": 2.61, "CCSD(T)": 2.64}], "agreement": {"margin": 0.05, "all methods": {"on_each_member's_sign": {"agree": 3, "disagree": 0}, "on_each_pair's_order": {"agree": 3, "disagree": 0}}, "PBE0-D3(BJ) against ωB97M-V": {"on_each_member's_sign": {"agree": 3, "disagree": 0}, "on_each_pair's_order": {"agree": 3, "disagree": 0}, "mean_difference": -0.173, "mean_absolute_difference_as_percent_of_the_mean_size": 6.5, "mean_absolute_difference_in_changes_between_members_as_percent_of_their_mean_size": 4.2}, "r²SCAN-D4 against ωB97M-V": {"on_each_member's_sign": {"agree": 3, "disagree": 0}, "on_each_pair's_order": {"agree": 3, "disagree": 0}, "mean_difference": -0.26, "mean_absolute_difference_as_percent_of_the_mean_size": 9.8, "mean_absolute_difference_in_changes_between_members_as_percent_of_their_mean_size": 4.2}, "B2GP-PLYP-D3(BJ) against ωB97M-V": {"on_each_member's_sign": {"agree": 3, "disagree": 0}, "on_each_pair's_order": {"agree": 3, "disagree": 0}, "mean_difference": -0.00667, "mean_absolute_difference_as_percent_of_the_mean_size": 0.5, "mean_absolute_difference_in_changes_between_members_as_percent_of_their_mean_size": 4.2}, "CCSD(T) against ωB97M-V": {"on_each_member's_sign": {"agree": 3, "disagree": 0}, "on_each_pair's_order": {"agree": 3, "disagree": 0}, "mean_difference": -0.00667, "mean_absolute_difference_as_percent_of_the_mean_size": 0.8, "mean_absolute_difference_in_changes_between_members_as_percent_of_their_mean_size": 7.0}}}, {"quantity": "the threshold at 0 K of dissociative ionisation, in eV", "methods_and_checks": ["A threshold is the least energy that an electron has to bring for the parts at rest, with no barrier or resonance calculated, and a negative one means that the step gives out energy. Single points in PySCF, in a triple-zeta basis with diffuse functions (quadruple zeta for CCSD(T)), on ωB97X-D3(BJ) structures, with a shared spin–orbit shift and, unless the value is vertical, zero-point energy. A member may never have been made. Each ion has the lowest form that any start reached. Other isomers weren't searched for, and may lie lower. The check that follows covers only the members that are marked as within it. On 16 measured thresholds of dissociative ionisation (of halomethanes, three hydrides and three carbonyls), ωB97M-V is off by a mean of 0.25 eV (2.1%), which passes the limit of 3% that was set beforehand, as do its trends."], "members": [{"member": "e⁻ + (SiH3)2O → SiH3⁺ + SiH3O + 2 e⁻ (X = H)", "ωB97M-V": 13.45, "PBE0-D3(BJ)": 13.43, "r²SCAN-D4": 13.48, "B2GP-PLYP-D3(BJ)": 13.54, "CCSD(T)": 13.63}, {"member": "e⁻ + SiF3(OSiH3) → SiF3⁺ + SiH3O + 2 e⁻ (X = F)", "ωB97M-V": 15.19, "PBE0-D3(BJ)": 15.14, "r²SCAN-D4": 15.1, "B2GP-PLYP-D3(BJ)": 15.32, "CCSD(T)": 15.38}, {"member": "e⁻ + SiCl3(OSiH3) → SiCl3⁺ + SiH3O + 2 e⁻ (X = Cl)", "ωB97M-V": 13.55, "PBE0-D3(BJ)": 13.45, "r²SCAN-D4": 13.41, "B2GP-PLYP-D3(BJ)": 13.65, "CCSD(T)": 13.73}], "agreement": {"margin": 0.05, "all methods": {"on_each_member's_sign": {"agree": 3, "disagree": 0}, "on_each_pair's_order": {"agree": 2, "disagree": 1}}, "PBE0-D3(BJ) against ωB97M-V": {"on_each_member's_sign": {"agree": 3, "disagree": 0}, "on_each_pair's_order": {"agree": 2, "disagree": 0, "too_close_to_tell": 1}, "mean_difference": -0.0567, "mean_absolute_difference_as_percent_of_the_mean_size": 0.4, "mean_absolute_difference_in_changes_between_members_as_percent_of_their_mean_size": 4.6}, "r²SCAN-D4 against ωB97M-V": {"on_each_member's_sign": {"agree": 3, "disagree": 0}, "on_each_pair's_order": {"agree": 2, "disagree": 1}, "mean_difference": -0.0667, "mean_absolute_difference_as_percent_of_the_mean_size": 0.6, "mean_absolute_difference_in_changes_between_members_as_percent_of_their_mean_size": 9.8}, "B2GP-PLYP-D3(BJ) against ωB97M-V": {"on_each_member's_sign": {"agree": 3, "disagree": 0}, "on_each_pair's_order": {"agree": 3, "disagree": 0}, "mean_difference": 0.107, "mean_absolute_difference_as_percent_of_the_mean_size": 0.8, "mean_absolute_difference_in_changes_between_members_as_percent_of_their_mean_size": 2.3}, "CCSD(T) against ωB97M-V": {"on_each_member's_sign": {"agree": 3, "disagree": 0}, "on_each_pair's_order": {"agree": 3, "disagree": 0}, "mean_difference": 0.183, "mean_absolute_difference_as_percent_of_the_mean_size": 1.3, "mean_absolute_difference_in_changes_between_members_as_percent_of_their_mean_size": 0.6}}}, {"quantity": "the threshold at 0 K of dissociative attachment, with the electron on what remains, in eV", "methods_and_checks": ["A threshold is the least energy that an electron has to bring for the parts at rest, with no barrier or resonance calculated, and a negative one means that the step gives out energy. Single points in PySCF, in a triple-zeta basis with diffuse functions (quadruple zeta for CCSD(T)), on ωB97X-D3(BJ) structures, with a shared spin–orbit shift and, unless the value is vertical, zero-point energy. A member may never have been made. Each ion has the lowest form that any start reached. Other isomers weren't searched for, and may lie lower. Thresholds of attachment aren't checked against measurements."], "members": [{"member": "e⁻ + (SiH3)2O → SiH3⁻ + SiH3O (X = H)", "ωB97M-V": 4.03, "PBE0-D3(BJ)": 3.89, "r²SCAN-D4": 3.87, "B2GP-PLYP-D3(BJ)": 4.28, "CCSD(T)": 4.16}, {"member": "e⁻ + SiF3(OSiH3) → SiF3⁻ + SiH3O (X = F)", "ωB97M-V": 3.64, "PBE0-D3(BJ)": 3.61, "r²SCAN-D4": 3.7, "B2GP-PLYP-D3(BJ)": 3.91, "CCSD(T)": 3.92}, {"member": "e⁻ + SiCl3(OSiH3) → SiCl3⁻ + SiH3O (X = Cl)", "ωB97M-V": 2.77, "PBE0-D3(BJ)": 2.7, "r²SCAN-D4": 2.74, "B2GP-PLYP-D3(BJ)": 2.97, "CCSD(T)": 2.99}], "agreement": {"margin": 0.05, "all methods": {"on_each_member's_sign": {"agree": 3, "disagree": 0}, "on_each_pair's_order": {"agree": 3, "disagree": 0}}, "PBE0-D3(BJ) against ωB97M-V": {"on_each_member's_sign": {"agree": 3, "disagree": 0}, "on_each_pair's_order": {"agree": 3, "disagree": 0}, "mean_difference": -0.08, "mean_absolute_difference_as_percent_of_the_mean_size": 2.3, "mean_absolute_difference_in_changes_between_members_as_percent_of_their_mean_size": 8.7}, "r²SCAN-D4 against ωB97M-V": {"on_each_member's_sign": {"agree": 3, "disagree": 0}, "on_each_pair's_order": {"agree": 3, "disagree": 0}, "mean_difference": -0.0433, "mean_absolute_difference_as_percent_of_the_mean_size": 2.4, "mean_absolute_difference_in_changes_between_members_as_percent_of_their_mean_size": 17.5}, "B2GP-PLYP-D3(BJ) against ωB97M-V": {"on_each_member's_sign": {"agree": 3, "disagree": 0}, "on_each_pair's_order": {"agree": 3, "disagree": 0}, "mean_difference": 0.24, "mean_absolute_difference_as_percent_of_the_mean_size": 6.9, "mean_absolute_difference_in_changes_between_members_as_percent_of_their_mean_size": 5.6}, "CCSD(T) against ωB97M-V": {"on_each_member's_sign": {"agree": 3, "disagree": 0}, "on_each_pair's_order": {"agree": 3, "disagree": 0}, "mean_difference": 0.21, "mean_absolute_difference_as_percent_of_the_mean_size": 6.0, "mean_absolute_difference_in_changes_between_members_as_percent_of_their_mean_size": 11.9}}}]}